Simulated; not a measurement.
{"formula": "LaPt3Sb", "space_group": "I4mm", "property": "relaxed structure and formation energy", "method": {"name": "r²SCAN", "program": "our DFT code", "known_error": "On compounds other than oxides and halides in our tests, it missed measured formation enthalpies by 0.06 eV per atom and volumes by 1.6% on average. Its competing phases and elements may have used any of our builds. Put on one zero, their energies agreed within 0.13 meV per atom in nine of ten, but about one magnetic run in fifty ended in another state."}, "notes": ["The values with spin–orbit coupling rest on a further run, with no atom moved. All the others leave it out. In our tests on six compounds, our DFT code and VASP differed by 0.01 eV per atom on average in the coupling's effect on the formation energy.", "The hull is built from a list of measured and predicted phases of these elements, in the same method. Most of those were relaxed by a learned potential and then loosely by DFT, which in a few left the potential's cell as it was.", "In our tests the cohesive energies of 22 transition metals missed by 0.4 eV per atom on average, and a compound carries its elements' errors in proportion.", "The states at the Fermi level are averaged over about 0.1 eV.", "A label such as Pt1 counts that element's sites, in the structure's order.", "The formation energy is relative to double hcp La, fcc Pt and rhombohedral Sb.", "Our list of phases has no other structure of this formula, so none was compared."], "caution": "Some of these results are doubtful; see the notes after them.", "structure": {"cell": {"a": 4.22, "c": 11.795}, "sites": [["La", "2a", 0, 0, 0], ["Pt", "2a", 0, 0, 0.4294], ["Pt", "4b", 0, 0.5, 0.2773], ["Sb", "2a", 0, 0, 0.6461]], "relaxed_in": "r²SCAN", "before_relaxation": {"source": "a guess, made by putting other elements into a known structure and scaling its cell", "space_group": "I4mm", "cell": {"a": 4.293, "c": 11.562}, "sites": [["La", "2a", 0, 0, 0], ["Pt", "2a", 0, 0, 0.4195], ["Pt", "4b", 0, 0.5, 0.2405], ["Sb", "2a", 0, 0, 0.6284]]}}, "values": {"formation_energy_eV_per_atom": -0.882, "energy_above_hull_meV_per_atom": 78, "cohesive_energy_eV_per_atom": 5.59, "band_gap_eV": 0.0, "states_at_fermi_level_per_eV_per_atom": 0.52, "unenhanced_sommerfeld_coefficient_mJ_per_K2_per_mol_of_atoms": 1.22, "density_g_per_cm3": 13.37, "volume_Å3_per_atom": 21.01, "magnetic_order": "none", "formation_energy_with_spin_orbit_eV_per_atom": -0.85, "band_gap_with_spin_orbit_eV": 0.0, "states_at_fermi_level_with_spin_orbit_per_eV_per_atom": 0.48, "dimensions_of_bonding": 3, "is_polar": true, "nearest_neighbours_Å": {"Pt–Sb": 2.56, "La–Pt": 3.1}, "neighbours": {"La": "8 Pt (4 at 3.10 and 4 at 3.37 Å) and 4 Sb at 3.45 Å", "Pt1": "1 Sb at 2.56 Å, 4 Pt at 2.77 Å and 4 La at 3.10 Å", "Pt2": "2 Sb at 2.62 Å, 6 Pt (2 at 2.77 and 4 at 2.98 Å) and 2 La at 3.37 Å", "Sb": "5 Pt (1 at 2.56 and 4 at 2.62 Å) and 4 La at 3.45 Å"}, "lowest_mixture_of_other_formulas": [{"formula": "LaPt5", "space_group": "P6/mmm", "share_of_atoms": 0.533, "formation_energy_eV_per_atom": -0.83, "structure_is_from": "the Materials Project"}, {"formula": "LaPtSb", "space_group": "P6_3mc", "share_of_atoms": 0.333, "formation_energy_eV_per_atom": -1.339, "structure_is_by_analogy": true}, {"formula": "PtSb2", "space_group": "Pa-3", "share_of_atoms": 0.133, "formation_energy_eV_per_atom": -0.53, "structure_is_from": "the Materials Project"}], "energy_above_that_mixture_meV_per_atom": 78}, "notes_on_the_results": {"notes": ["DFT reaches this structure both by itself and after a learned potential has taken the relaxation's first steps. No distortion of lower symmetry was looked for, except any that an order of spins or orbitals brings, so the crystal may be unstable against one.", "The crystal's relaxation moved far from the starting structure.", "No lower state came from starting with parallel spins."]}, "run_times": {"relaxation_and_ground_state": ["The learned potential PET-MAD, first guess at the structure, which DFT may not use (5 atoms): 10 s on 4 vCPUs (AMD EPYC).", "Our DFT code, r²SCAN single point, 6 runs (5 atoms): from 5 s (100 k-points, spin-polarised) to 12 s (864 k-points) on 4 vCPUs (AMD EPYC), summing to 49 s.", "Our DFT code, r²SCAN relaxation, 3 runs (5 atoms): from 8 s (147 k-points, 5 steps) to 18 s (864 k-points, 4 steps) on 4 vCPUs (AMD EPYC), summing to 41 s.", "Our DFT code, r²SCAN single point with band energies (5 atoms, 400 k-points, bands at 184 k-points): 15 s on 4 vCPUs (AMD EPYC).", "Our DFT code, r²SCAN single point with density of states (5 atoms, 243 k-points, 1,944-point k-mesh for the density of states): 15 s on 4 vCPUs (AMD EPYC).", "Our DFT code, r²SCAN+SOC single point with density of states (5 atoms, 243 k-points, 1,944-point k-mesh for the density of states): 14 s on 16 vCPUs (AMD EPYC).", "Together these used 12 vCPU-minutes."]}}